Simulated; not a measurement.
{"formula": "Mg14NiAlO16", "space_group": "Pmmm", "property": "dielectric response", "method": {"name": "r²SCAN+U (U = 2.4 eV on Ni) finite displacements for the vibrations and the Born charges, by forces and Berry phases, and HSE06 perturbation theory for the electronic permittivity, at 0 K, in its magnetic order", "program": "dft", "known_error": "In our tests of this method on magnetic insulators in which HSE06 gave a value, most of them with a U, the electronic permittivity was typically 5% from the measured one (12 crystals, whose mean errors reached 10%), and the static one typically 7% (15, many measured at room temperature, whose mean errors reached 21%)."}, "notes": ["Perturbation theory here doesn't take r²SCAN with spin, so the electronic permittivity is HSE06's, on the same structure.", "But for a few atoms, the crystal's cell is nearly 16 copies of a smaller one. The smaller cell's bands and phonon branches are folded into this one's zone, so a gap may be direct, or a state or mode lie at Γ, only by that folding.", "The indices and the reflectance, at normal incidence, hold well below the gap and above the vibrations, and the polarisability is by Clausius and Mossotti's relation. A single permittivity is a mean over directions, and the single index and the reflectance follow from the mean electronic permittivity. The principal indices are listed lowest first, and the birefringence is their spread.", "Tensors have x along a and y in the plane of a and b, and a Born tensor is that of the atom at its site's listed position, with a row for each direction of the field. An element's sites are numbered in the structure's order.", "The listed frequencies are harmonic, at Γ and transverse, with each degenerate set given once. Stability away from Γ wasn't calculated.", "The remaining notes are on the crystal's structure and ground state.", "In our tests on oxides, the gap in r²SCAN with a U missed measured ones by 0.5 eV on average, and was about as often too wide as too narrow.", "r²SCAN+U can choose the wrong magnetic order, or give one to a crystal that really has none."], "caution": "The crystal's structure or ground state is in some doubt; see the notes after the results.", "values": {"static_permittivity": 20.3, "electronic_permittivity": 3.13, "ionic_permittivity": 17.1, "refractive_index": 1.77, "principal_refractive_indices": [1.759, 1.768, 1.78], "birefringence": 0.021, "reflectance_below_the_gap": 0.077, "electronic_polarisability_Å3_per_formula_unit": 29.4, "static_permittivity_tensor": [[38.8, 0, 0], [0, 10.4, 0], [0, 0, 11.6]], "electronic_permittivity_tensor": [[3.13, 0, 0], [0, 3.09, 0], [0, 0, 3.17]], "born_charges_e": [{"site": "Mg1", "mean": 2.02, "tensor": [[1.96, 0, 0], [0, 2.12, 0], [0, 0, 1.97]]}, {"site": "Mg2", "mean": 2.03, "tensor": [[1.99, 0, 0], [0, 2.09, 0], [0, 0, 2.01]]}, {"site": "Mg3", "mean": 1.97, "tensor": [[2.02, 0, 0], [0, 2.01, 0], [0, 0, 1.9]]}, {"site": "Mg4", "mean": 2.01, "tensor": [[1.98, 0, 0], [0, 1.99, 0], [0, 0, 2.05]]}, {"site": "Mg5", "mean": 1.99, "tensor": [[1.97, 0, 0], [0, 2.02, 0], [0, 0, 1.99]]}, {"site": "Mg6", "mean": 2.02, "tensor": [[2.04, 0, 0], [0, 1.91, 0], [0, 0, 2.12]]}, {"site": "Mg7", "mean": 2.01, "tensor": [[1.97, 0, 0], [0, 2.01, -0.03], [0, -0.07, 2.06]]}, {"site": "Ni", "mean": 0.87, "tensor": [[1.0, 0, 0], [0, 0.89, 0], [0, 0, 0.73]]}, {"site": "Al", "mean": 3.0, "tensor": [[3.12, 0, 0], [0, 2.96, 0], [0, 0, 2.92]]}, {"site": "O1", "mean": -2.01, "tensor": [[-1.99, 0, 0], [0, -2.09, 0], [0, 0, -1.95]]}, {"site": "O2", "mean": -2.0, "tensor": [[-1.96, 0, 0], [0, -2.02, 0], [0, 0, -2.02]]}, {"site": "O3", "mean": -1.81, "tensor": [[-2.28, 0, 0], [0, -1.65, 0], [0, 0, -1.5]]}, {"site": "O4", "mean": -2.12, "tensor": [[-2.52, 0, 0], [0, -1.83, 0], [0, 0, -2.0]]}, {"site": "O5", "mean": -1.92, "tensor": [[-1.88, 0, 0], [0, -2.14, 0], [0, 0, -1.74]]}, {"site": "O6", "mean": -2.06, "tensor": [[-1.92, 0, 0], [0, -2.23, 0], [0, 0, -2.01]]}, {"site": "O7", "mean": -2.01, "tensor": [[-1.97, 0, 0], [0, -2.06, 0], [0, 0, -1.99]]}, {"site": "O8", "mean": -2.07, "tensor": [[-1.9, 0, 0], [0, -1.82, 0], [0, 0, -2.51]]}, {"site": "O9", "mean": -1.97, "tensor": [[-1.96, 0, 0], [0, -1.97, 0.02], [0, 0.03, -2.0]]}], "infrared_active_frequencies_cm-1": [73, 131, 144, 158, 222, 222, 231, 252, 253, 255, 272, 283, 285, 290, 303, 310, 324, 338, 338, 350, 362, 363, 368, 377, 379, 386, 386, 399, 399, 416, 420, 424, 426, 429, 434, 444, 448, 456, 463, 464, 472, 475, 477, 483, 505, 524, 527, 532, 564, 569, 581, 581, 605, 638, 720], "permittivity_that_each_adds": [10.0, 0.0, 0.0, 0.01, 0.05, 0.12, 0.07, 0.03, 0.02, 0.01, 0.04, 0.03, 0.49, 0.02, 0.04, 0.04, 0.13, 0.04, 0.14, 0.96, 0.11, 1.33, 0.01, 0.45, 0.25, 0.02, 0.05, 0.03, 0.33, 0.0, 0.0, 0.34, 0.03, 0.0, 1.13, 0.0, 0.04, 0.43, 0.03, 0.0, 0.0, 0.02, 0.06, 0.03, 0.0, 0.03, 0.0, 0.01, 0.0, 0.0, 0.0, 0.0, 0.0, 0.0, 0.09], "other_optical_frequencies_cm-1": [192, 212, 222, 224, 259, 261, 307, 315, 316, 322, 331, 336, 343, 354, 359, 374, 380, 384, 384, 388, 410, 418, 429, 435, 447, 450, 469, 480, 481, 484, 486, 517, 518, 525, 589, 603, 635, 671], "highest_polar_longitudinal_frequency_cm-1": 797}, "structure": {"cell": {"a": 4.169, "b": 8.341, "c": 8.534}, "sites": [["Mg", "1a", 0, 0, 0], ["Mg", "1c", 0, 0, 0.5], ["Mg", "2o", 0.5, 0.2537, 0], ["Mg", "2p", 0.5, 0.25, 0.5], ["Mg", "2s", 0.5, 0, 0.2481], ["Mg", "2t", 0.5, 0.5, 0.245], ["Mg", "4u", 0, 0.2534, 0.2458], ["Ni", "1e", 0, 0.5, 0], ["Al", "1g", 0, 0.5, 0.5], ["O", "1b", 0.5, 0, 0], ["O", "1d", 0.5, 0, 0.5], ["O", "1f", 0.5, 0.5, 0], ["O", "1h", 0.5, 0.5, 0.5], ["O", "2m", 0, 0.2439, 0], ["O", "2n", 0, 0.2606, 0.5], ["O", "2q", 0, 0, 0.254], ["O", "2r", 0, 0.5, 0.2883], ["O", "4v", 0.5, 0.2512, 0.2504]], "relaxed_in": "r²SCAN+U (U = 2.4 eV on Ni)", "starting_structure": "a calculated one from the Materials Project"}, "ground_state": {"method": "r²SCAN+U", "program": "dft", "energy_above_hull_meV_per_atom": 69, "magnetic_order": "antiferromagnetic"}, "notes_on_the_results": {"notes": ["Of the 17.1 that the ions add to the mean permittivity, 10.0 comes from the vibration at 73 cm⁻¹ (kinetic energy 70% Al and 28% O). The polar vibrations' mean frequency, weighted by what each adds and taken over inverse squares, is 95 cm⁻¹.", "The lowest optical vibration's kinetic energy is 70% Al and 28% O, and the highest one's 57% Al and 41% O.", "The structure's symmetry forbids piezoelectricity.", "For comparison, the crystal was relaxed again and calculated wholly in PBEsol, with a U of 6.2 eV on Ni. Its volume there is 0.6% larger. Its gap on the k-mesh is then 2.32 eV. That gives a mean electronic permittivity of 3.40 and a static one of 16.1, with the lowest vibration at 100 cm⁻¹. That relaxation, and any run in PBEsol with phonons or Berry phases, count in this record's times, but not in its values.", "The remaining notes are on the crystal's structure and ground state.", "The lowest calculated mixture of competing phases rests on the fitted energy of Ni, with which that metal's compounds are usually off by 0.1 eV for each of its atoms, and seldom by over 0.3. Alloys and other metal-rich compounds of Ni are left out in r²SCAN+U, and one of them might lower the mixture."]}, "run_times": {"this_property": ["r²SCAN+U finite-difference Γ-point phonons with their ground state (64 atoms, 32 k-points, spin-polarised): 38 min on 16 vCPUs (Intel Xeon).", "r²SCAN+U single point with Berry-phase polarisation, 49 runs (64 atoms, 4×4×4 k-mesh, spin-polarised): 56 s to 8.7 min each on 16 vCPUs, summing to 2.3 h.", "HSE06 single point (64 atoms, 12 k-points, spin-polarised): 25 min on 16 vCPUs (Intel Xeon).", "HSE06 DFPT permittivity and Born charges with their ground state (64 atoms, 12 k-points, further k-points of its own for the field's response, spin-polarised): 35 min on 32 vCPUs (Intel Xeon).", "PBEsol+U single point, 3 runs (64 atoms, spin-polarised): from 17 s (3×3×3 k-mesh) to 59 s (96 k-points) on 16 vCPUs (Intel Xeon), summing to 93 s.", "PBEsol+U search for the lowest filling of the orbitals (64 atoms, 9 k-points, spin-polarised, light settings): 62 s on 16 vCPUs (Intel Xeon).", "PBEsol+U relaxation (64 atoms, 3×3×3 k-mesh, spin-polarised, 6 steps): 42 s on 16 vCPUs (Intel Xeon).", "PBEsol+U single point with band energies, 2 runs (64 atoms, 96 k-points, spin-polarised): 56 s (bands at 8 k-points) and 88 s (bands at 32 k-points) on 16 vCPUs (Intel Xeon).", "PBEsol+U DFPT Γ-point phonons, permittivity and Born charges with their ground state (64 atoms, 32 k-points, further k-points of its own for the field's response, spin-polarised): 41 min on 16 vCPUs (Intel Xeon).", "Together these used 84 vCPU-hours."]}}